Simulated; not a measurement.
{"formula": "IrPdB", "space_group": "Fdd2", "property": "phonon-limited electrical resistivity", "method": {"name": "Harmonic phonons and their coupling to the electrons by linear response in r²SCAN, without spin–orbit coupling, and then the Boltzmann equation, whose result our own script scales to the converged plasma energy", "program": "dft", "known_error": "In our tests it gave 0.35 to 1.6 times the measured resistivities of 37 compounds, and typically 0.85 times."}, "notes": ["The mesh of phonons stands for a supercell 11 Å wide. The electrons' smearing of 0.4 eV, with which the phonons were calculated, can hide a weak charge-density wave. For the sums over the Fermi surface, the phonons and their coupling were interpolated onto a much denser mesh.", "The resistivity that is given without an axis is the inverse of the conductivity's mean over directions, the mean free path is a mean too, and the plasma energy a root mean square.", "Spin–orbit coupling is left out, which may matter with Ir.", "In our tests on 20 superconductors, λ in r²SCAN was typically 1.5 times the value inferred from experiment."], "caution": "Some of these results are doubtful; see the notes after them.", "structure": {"cell": {"a": 8.793, "b": 10.174, "c": 6.645}, "sites": [["Ir", "16b", 0.0121, 0.1328, 0], ["Pd", "16b", 0.0878, 0.1148, 0.5909], ["B", "16b", 0.0604, 0.236, 0.2679]], "relaxed_in": "r²SCAN", "starting_structure": "a measured one from the Crystallography Open Database"}, "values": {"resistivity_300K_microohm_cm": 37, "resistivity_by_axis_300K_microohm_cm": {"a": 29, "b": 57, "c": 33}, "resistivity_rise_300K_percent_per_K": 0.37, "resistivity_77K_microohm_cm": 6.4, "resistivity_of_8nm_wire_along_best_of_three_axes_300K_microohm_cm": 44, "current_weighted_mean_free_path_300K_nm": 5.0, "drude_lifetime_300K_fs": 12, "electronic_thermal_conductivity_by_wiedemann_franz_300K_W_per_m_K": 20, "plasma_energy_eV": 3.4, "plasma_energy_by_axis_eV": {"a": 3.7, "b": 2.7, "c": 3.5}, "root_mean_square_fermi_speed_1e6_m_per_s": 0.36, "states_of_both_spins_at_fermi_level_per_eV_per_atom": 0.41, "electron_phonon_coupling_lambda": 0.38, "transport_electron_phonon_coupling": 0.37, "phonon_energy_below_which_half_of_the_transport_coupling_lies_meV": 13, "phonon_energy_below_which_half_of_the_resistivity_at_77K_lies_meV": 10}, "ground_state": {"method": "r²SCAN", "program": "dft", "energy_above_hull_meV_per_atom": 0, "magnetic_order": "none"}, "notes_on_the_results": {"notes": ["In μΩ cm, the resistivity is 1207 times the transport coupling, λ_tr, over the square of the plasma energy in eV, times 0.94 for how fully 300 K excites the phonons, and times 0.98 for the rest: the current favours the states that scatter least, and the bands change within kT of the Fermi level. The rise with temperature and the value at 77 K are by Ziman's formula, which at 77 K lay 10 to 80% above the full Boltzmann equation in our tests.", "The wire is a square one along a, the best of three directions at right angles, whose walls scatter every electron diffusely. Wires in other directions may differ: in our two tests on cubic metals, they gave up to 7% more in NiAl, and about twice as much in ReO₃.", "The mean free path isn't scaled to the converged plasma energy, and its convergence with the mesh for the Fermi surface wasn't checked. With an eighth of the points on the mesh for the Fermi surface, the resistivity comes out within 1%, and the wire's differs by 1%. The full mesh's density of states is within 3% of the converged one. The phonons' own mesh wasn't refined."]}, "run_times": {"this_property": ["r²SCAN single point, 2 runs (12 atoms): 16 s (4×4×4 k-mesh) and 48 s (576 k-points) on 4 vCPUs (Intel Xeon).", "r²SCAN relaxation (12 atoms, 288 k-points, 3 steps): 10 s on 16 vCPUs (Intel Xeon).", "r²SCAN DFPT electron–phonon coupling with its ground state, Boltzmann resistivity and Eliashberg equations (12 atoms, 6×6×6 k-mesh, 2×2×2 q-mesh, 16×16×16 fine k- and q-mesh): 27 min on 60 vCPUs (Intel Xeon).", "Together these used 27 vCPU-hours."]}}